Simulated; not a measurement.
{"formula": "Fe11O12", "space_group": "P-1", "property": "surface energy and band edges", "of": {"face": "(0 1 0)", "termination": "O, with Fe4O3 at 0.18 Å beneath it as cut"}, "method": {"name": "r²SCAN+U (U = 2.5 eV on Fe) on a slab", "program": "dft", "known_error": "Magnets with a gap are untested, and on ten faces of other crystals ionisation energies were on average 0.8 eV too low in r²SCAN and 0.4 eV off in HSE06, and up to 1.7 and 1.1 too low. No slab in those tests had a U."}, "notes": ["The slab was started in the crystal's magnetic order, and no other was tried at the face.", "The band edges are the crystal's own, and leave out the face's states in the gap.", "The moments are sizes, for each element's outermost atoms, however deep those lie. Each is within a sphere whose radius is about 0.4 of its atom's shortest bond, so a change in that bond at the face changes the value by that alone.", "The cut breaks 21.6 Fe–O (2.07 to 2.18 Å) bonds per nm², for the two new faces together.", "The slab is bare and stoichiometric. A learned potential (PET-OMat) chose its cut and starting positions, from which r²SCAN+U relaxed it, with its middle held. A reconstruction may have been missed.", "The remaining notes are on the crystal's structure and ground state.", "In our tests on oxides, the gap in r²SCAN with a U missed measured ones by 0.5 eV on average, and was about as often too wide as too narrow.", "r²SCAN+U can choose the wrong magnetic order, or give one to a crystal that really has none."], "caution": "Some of these results are doubtful; see the notes after them.", "structure": {"cell": {"a": 6.153, "b": 6.776, "c": 6.714, "alpha": 72.2, "beta": 63.88, "gamma": 76.33}, "sites": [["Fe", "1a", 0, 0, 0], ["Fe", "2i", 0.0908, 0.3165, 0.1711], ["Fe", "2i", 0.1719, 0.6724, 0.3316], ["Fe", "2i", 0.2678, 0.9974, 0.4784], ["Fe", "2i", 0.3375, 0.3247, 0.6823], ["Fe", "2i", 0.4074, 0.6807, 0.8423], ["O", "2i", 0.0568, 0.6566, 0.0777], ["O", "2i", 0.0848, 0.9947, 0.2646], ["O", "2i", 0.2276, 0.3453, 0.4137], ["O", "2i", 0.2946, 0.6639, 0.5949], ["O", "2i", 0.3824, 0.9866, 0.7466], ["O", "2i", 0.4549, 0.358, 0.9158]], "relaxed_in": "r²SCAN+U (U = 2.5 eV on Fe)", "starting_structure": "a calculated one from the Materials Project", "slab": {"atoms": 138, "thickness_A": 19.2, "surface_cell": {"a": 6.15, "b": 12.06, "gamma": 88.9}}}, "values": {"surface_energy_J_per_m2": 0.84, "ionisation_energy_eV": 4.32, "electron_affinity_eV": 2.96, "gap_at_face_eV": 1.19, "empty_surface_states_below_conduction_bottom_eV": 0.16, "tensile_surface_stress_averaged_over_directions_N_per_m": 0.8, "outer_atoms_move_out_from_slab_middle_A": {"O": 0.08}, "moment_within_spheres_of_topmost_atoms_μB": {"Fe": {"least": 3.24, "greatest": 3.73}}, "their_moment_within_spheres_in_the_crystal_μB": {"Fe": {"least": 3.41, "greatest": 3.88}}}, "ground_state": {"method": "r²SCAN+U", "program": "dft", "energy_above_hull_meV_per_atom": 40, "magnetic_order": "antiferromagnetic"}, "notes_on_the_results": {"notes": ["Those differ slightly, which adds to the error of any difference between the runs, and can by itself fail a check.", "A calculation of the band edges in HSE06 failed.", "In the slab's middle, the orbitals that have a U started from the crystal's own filling. Near its faces they went on from a thinner slab's, which had started from that too. The free atoms were slightly shaken. Some or all of the outer Fe ions ended in another filling than the crystal's. The outer ions' other fillings weren't searched, and one may lie lower.", "Another cut of this face gives 0.81 J/m², as the mean of its two sides.", "Another cut of this face gives 0.88 J/m², as the mean of its two sides.", "The remaining notes are on the crystal's structure and ground state.", "The lowest calculated mixture of competing phases rests on the fitted energy of Fe, with which that metal's compounds are usually off by 0.1 eV for each of its atoms, and seldom by over 0.3. Alloys and other metal-rich compounds of Fe are left out in r²SCAN+U, and one of them might lower the mixture."]}, "run_times": {"this_property": ["The learned potential PET-OMat, first guess at the structure, which DFT may not use (46 atoms): 12 s on 4 vCPUs (AMD EPYC).", "The learned potential PET-OMat, screening and relaxations of candidate slabs, 4 runs: from 1.7 min (at most 96 atoms, 1 face) to 13 min (at most 185 atoms, 12 faces) on 16 vCPUs (AMD EPYC), summing to 24 min.", "r²SCAN+U relaxation in a fixed cell, with its SCF unconverged, 3 runs (spin-polarised, cell with vacuum): from 33 min (92 atoms, 6 k-points) to 64 min (138 atoms, 3 k-points) on 16 vCPUs (AMD EPYC), summing to 2.2 h.", "r²SCAN+U relaxation in a fixed cell, unfinished, 2 runs (spin-polarised, cell with vacuum): 6.3 h (138 atoms, 3 k-points) and 7.5 h (92 atoms, 6 k-points) on 32 vCPUs (AMD EPYC).", "r²SCAN+U single point, 12 runs (spin-polarised): from 37 s (92 atoms, 2 k-points, cell with vacuum) to 29 min (138 atoms, 8 k-points, cell with vacuum) on 16 vCPUs, summing to 67 min.", "r²SCAN+U single point (138 atoms, 8 k-points, spin-polarised, cell with vacuum): 19 min on 32 vCPUs (AMD EPYC).", "r²SCAN+U relaxation in a fixed cell, 7 runs (spin-polarised): from 3.3 min (46 atoms, 32 k-points, 7 steps) to 23 min (92 atoms, 6 k-points, cell with vacuum, 9 steps) on 16 vCPUs (AMD EPYC), summing to 90 min.", "r²SCAN+U single point with band energies, 4 runs (spin-polarised): from 24 s (46 atoms, 18 k-points, bands at 1 k-point) to 14 min (138 atoms, 15 k-points, bands at 17 k-points, cell with vacuum) on 16 vCPUs (AMD EPYC), summing to 33 min.", "HSE06 single point with band energies, 2 runs (46 atoms, 18 k-points, bands at 3 k-points, spin-polarised): 2.5 min each on 32 vCPUs (AMD EPYC).", "PBEsol+U single point, 2 runs (46 atoms, 9 k-points, spin-polarised): 16 to 40 s each on 4 vCPUs (AMD EPYC).", "PBEsol+U search for the lowest filling of the orbitals (46 atoms, 9 k-points, spin-polarised, light settings): 2.7 min on 16 vCPUs (AMD EPYC).", "HSE06 single point, with its SCF unconverged, 6 runs (92 atoms, spin-polarised, cell with vacuum): from 23 min (2 k-points) to 57 min (6 k-points) on 32 vCPUs (AMD EPYC), summing to 3.6 h.", "r²SCAN+U relaxation in a fixed cell (92 atoms, 6 k-points, spin-polarised, cell with vacuum, 8 steps): 3.4 h on 32 vCPUs (Intel Xeon).", "Together these used 770 vCPU-hours.", "These runs were for 5 cuts of its faces together."]}}